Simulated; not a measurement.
{"formula": "Li2ZrO3", "space_group": "C2/c", "property": "relaxed structure and ground state", "method": {"name": "PBE", "program": "VASP 6.6.1", "in_general": "The crystal is relaxed with density functional theory in VASP, a plane-wave PAW code, using PBE, a GGA functional, with spin. DFT starts from a learned potential's guess (PET-MAD or PET-OMat) where that lies near the starting structure, and from the starting structure too where the guess goes far. A few collinear magnetic orders are tried wherever a moment survives, and the relaxation keeps the starting symmetry unless such an order lowers it. All this is at 0 K, for perfectly ordered crystals, without zero-point energy, spin–orbit coupling, a Hubbard U or long-range dispersion forces. VASP gives the energies, forces and stresses, and our own optimiser moves the atoms and the cell, with the stress corrected for the finite cutoff."}, "structure": {"cell": {"a": 5.451, "b": 9.078, "c": 5.452, "beta": 112.68}, "sites": [["Li", "4e", 0, 0.2404, 0.25], ["Li", "4e", 0, 0.9247, 0.25], ["Zr", "4e", 0, 0.5906, 0.25], ["O", "4c", 0.25, 0.25, 0], ["O", "8f", 0.2292, 0.4246, 0.5157]], "relaxed_in": "PBE", "starting_structure": "a calculated one from the Materials Project", "before_relaxation": {"space_group": "C2/c", "cell": {"a": 5.349, "b": 9.029, "c": 5.385, "beta": 111.78}, "sites": [["Li", "4e", 0, 0.2403, 0.25], ["Li", "4e", 0, 0.9242, 0.25], ["Zr", "4e", 0, 0.5913, 0.25], ["O", "4c", 0.25, 0.25, 0], ["O", "8f", 0.2321, 0.4241, 0.5117]]}}, "values": {"volume_Å3_per_atom": 10.37, "density_g_per_cm3": 4.09, "formation_energy_eV_per_atom": -2.736, "band_gap_eV": 3.93, "least_direct_gap_eV": 3.93, "magnetic_order": "none"}, "notes_on_the_results": {"notes": ["Relaxed Li₂ZrO₃: space group C2/c, 12 atoms in the primitive cell, 10.37 Å³ per atom, 4.09 g/cm³", "Neighbours: Li1 has 6 O (2 at 2.14, 2 at 2.25 and 2 at 2.27 Å) [LiO₆ octahedron, angles 84 to 96°]. Li2 has 6 O (2 at 2.06, 2 at 2.19 and 2 at 2.43 Å) [LiO₆ octahedron, uneven bonds, angles 85 to 97°]. Zr has 6 O (2 at 2.09, 2 at 2.11 and 2 at 2.13 Å) [ZrO₆ octahedron, angles 83 to 93°]. O1 has 2 Zr at 2.09 Å and 4 Li (2 at 2.19 and 2 at 2.27 Å). O2 has 4 Li at 2.06 to 2.43 Å and 2 Zr at 2.11 and 2.13 Å. The shortest Li–Li distance is 2.87 Å, Li–Zr 3.02 Å and Zr–Zr 3.18 Å.", "Formation energy: −2.736 eV per atom, from bcc Li (space group Im-3m), hcp Zr (space group P6_3/mmc) and O₂ molecules.", "Magnetism: no moments survive from a start with parallel spins.", "Band gap (PBE): 3.93 eV, direct, at the zone-boundary point k = (0, 1, 0). Here k is in the reciprocal axes of the conventional cell."]}, "run_times": {"this_calculation": ["VASP, PBE single point, 2 runs (12 atoms): 41 s (36 k-points, spin-polarised, light settings) and 51 s (180 k-points) on 16 vCPUs (AMD EPYC).", "The learned potential PET-OMat, finite-difference Hessian to precondition DFT's relaxation (12 atoms): 10 s on 4 vCPUs (Intel Xeon).", "VASP, PBE relaxation (12 atoms, 36 k-points, 3 steps): 46 s on 16 vCPUs (Intel Xeon).", "VASP, PBE single point with band energies (12 atoms, 84 k-points, bands at 160 k-points): 67 s on 16 vCPUs (Intel Xeon).", "Together these used 55 vCPU-minutes."]}}